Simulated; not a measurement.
{"formula": "Ba4PtTi2O10", "space_group": "Cmce", "property": "point defect", "of": {"defect": "Co on Pt's site"}, "method": {"name": "r²SCAN supercell at one k-point, searched from several starting structures in PBEsol, corrected for its size, and set against HSE06's band edges", "program": "VASP 6.6.1, with our DFT code for the band edges and the permittivity, and pydefect 0.10.1 for the correction", "known_error": "Twenty-nine levels of Ti to Cu, nearly all in tetrahedral semiconductors, were 0.2 eV from measured ones on average, but both in gaps of over 3.5 eV were 0.8 too high; formation energies were 0.5 eV off for Schottky and Frenkel pairs, nearly all in halides, and a like calculation of neutral oxygen vacancies was 0.8 eV off."}, "notes": ["Charges from +1 to −3 were calculated, in a supercell of 102 atoms whose images lie 11.0 Å apart. There, at one mean-value k-point, away from Γ, VASP relaxed 27 defect structures with PBEsol, and then, with r²SCAN, the best at each charge that the defect held. A relaxation stops, often at its first step in the second functional, once it is predicted to gain under 4 meV more in the first or 8 meV in the second, and that gain is counted. One that runs out of steps may have up to 50 meV left. The size correction (after Kumagai and Oba) uses a static permittivity of 17 to 35 by axis.", "The band edges are HSE06's, by our DFT code, 3.7 eV apart. Aligned by the mean electrostatic potential, HSE06's valence-band top lies 0.85 eV below r²SCAN's, and its conduction-band bottom 0.46 eV above r²SCAN's, whose gap is 2.40 eV with the supercell's settings. These values leave out spin–orbit coupling, which narrows the ground state's gap by 0.11 eV. Unless it is said below, a deep level stays put while those edges move, so its depth changes by that edge's shift.", "Only the nearest neighbours are listed, so longer bonds may be left out.", "The remaining notes are on the crystal's structure and ground state.", "In our tests on compounds of Rh, Ir, Pd, Pt or Au with oxygen or a halogen, the gap in r²SCAN was typically 30 to 50% narrower than HSE06's, which may itself be too wide.", "With spin–orbit coupling a gap in r²SCAN is usually too narrow, so it needn't be nearer the real one than the gap without."], "caution": "Some of these results are doubtful; see the notes after them.", "structure": {"cell": {"a": 5.786, "b": 13.403, "c": 13.134}, "sites": [["Ba", "8f", 0, 0.0306, 0.3593], ["Ba", "8f", 0, 0.2346, 0.1049], ["Pt", "4a", 0, 0, 0], ["Ti", "8f", 0, 0.1368, 0.8444], ["O", "8e", 0.25, 0.3767, 0.25], ["O", "8f", 0, 0.0352, 0.151], ["O", "8f", 0, 0.2302, 0.351], ["O", "16g", 0.2251, 0.1095, 0.9615]], "relaxed_in": "r²SCAN", "starting_structure": "a calculated one from the Materials Project"}, "values": {"stable_charges": null, "transition_levels": null, "formation_energy_with_fermi_level_at_valence_band_top_eV": null, "formation_energy_with_fermi_level_in_mid_gap_eV": null}, "ground_state": {"method": "r²SCAN", "program": "our DFT code", "energy_above_hull_meV_per_atom": 0, "magnetic_order": "none"}, "notes_on_the_results": {"notes": ["The defect's levels aren't settled, since at a charge of −3 a run didn't finish or didn't settle.", "The study goes on without counting those runs of the defect, so none of the numbers below is settled. That leaves no calculated state at a charge of −3, though one there may be stable. It may lie far lower, so any formation energy below may be far too high, and any charge beyond those that were calculated is a guess. As the Fermi level rises through the gap, the defect's charge goes from 0 to −1, then −2. (0/−1) lies 1.41 eV above the valence-band top and 2.30 eV below the conduction-band bottom. (−1/−2) lies 2.76 eV above the valence-band top and 0.95 eV below the conduction-band bottom.", "At a charge of −1, it has 6 O at 1.94 Å, where Pt had 6 O at 2.03 Å. At a charge of −2, with three unpaired electrons and 85% of the atoms' spin on one Co, it has 6 O at 2.03 to 2.11 Å, where Pt had 6 O at 2.03 Å. At a charge of 0, with one unpaired electron and 81% of the atoms' spin on one Co, it has 6 O at 1.87 to 1.92 Å, where Pt had 6 O at 2.03 Å.", "Formation energy, not settled: −0.42 eV with the Fermi level in mid-gap (0.02 eV at the valence-band top and −3.22 eV at the conduction-band bottom), under the conditions of growth that favour the defect most, with chemical potentials, counted from the elements at 0 K, of −1.20 eV for Co and 0.00 eV for Pt, in equilibrium with solid Ba₄CoTi₂O₁₀ (structure by analogy). Where the energy is below zero, the defect would form until it had moved the Fermi level.", "At a charge of 0 the defect can capture an electron from the conduction-band bottom, which frees 2.30 eV. Its luminescence isn't settled, since its levels aren't, so these numbers are only for information. The atoms then move, by 1.8 amu^½ Å in mass-weighted distance, and give 0.75 eV to phonons, so the emission peaks at 1.55 eV. Of that relaxation, 0.30 eV is the correction for the cell's size, mostly for the ions' polarisation beyond it. The motion and its forces are only those within the cell. By the forces that set off that motion, the phonons' mean energy is 66 meV, and so the Huang–Rhys factor is 11. That makes the band 0.53 eV wide at half its height in the cold, and 0.57 eV at 300 K. The two states' parabolas cross 0.79 eV up, which is the classical barrier to capture without light. Any error in HSE06's gap passes into these energies.", "At a charge of −3 at least one starting structure didn't settle, or rearranged the whole cell, and is left out. Where Co has a partly filled d or f shell, its levels are less sure, since r²SCAN misplaces such a shell.", "The remaining notes are on the crystal's structure and ground state.", "The ground state's band edges weren't searched for again with spin–orbit coupling, so its gap with that may be too wide."]}, "run_times": {"this_property": ["Our DFT code, HSE06 single point with band energies (34 atoms, 24 k-points, bands at 1 k-point): 3.3 min on 32 vCPUs (AMD EPYC).", "Our DFT code, r²SCAN single point with band energies (34 atoms, 75 k-points, bands at 4 k-points): 15 s on 16 vCPUs (AMD EPYC).", "Our DFT code, r²SCAN DFPT Γ-point phonons, permittivity and Born charges with their ground state (34 atoms, 30 k-points, further k-points of its own for the field's response): 3.3 min on 16 vCPUs (AMD EPYC).", "pydefect, finite-size charge corrections, 29 runs: 2 to 5 s each on 4 vCPUs, summing to 83 s.", "Its runs, timed or not, include those on the perfect crystal, and any on an element, but not those behind its hull of competing phases."]}}